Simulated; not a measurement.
{"formula": "RbK2MnH6", "space_group": "Fm-3m", "property": "magnetic ground state among collinear orders", "method": {"name": "r²SCAN", "program": "dft", "known_error": "On insulators without a U in our tests, it told rightly whether a magnet has a net moment or is an antiferromagnet in 124 of 135, missed measured ordered moments by 0.4 μB on average, and gave an order to 9 of 22 that really have none. Its competing phases and elements may have used any of our builds. Put on one zero, their energies agreed within 0.13 meV per atom in nine of ten, but about one magnetic run in fifty ended in another state."}, "notes": ["The moments are spins alone, and a site's is that within a sphere whose radius is about 0.4 of its atom's shortest bond."], "caution": "Some of these results are doubtful; see the notes after them.", "values": {"magnetic_order": "antiferromagnetic", "kind_of_order_is_decided_in_this_method": false, "net_moment_μB_per_formula_unit": 0.0, "site_moments_μB": {"Mn": [1.6, -1.6]}, "list_of_orders_from_another_structure_or_filling": [{"order": "the ground state's order (spins opposed in 2/3 of the Mn–Mn pairs at 6.02 Å)", "energy_meV_per_magnetic_atom": -204}, {"order": "spins opposed in half of the Mn–Mn pairs at 6.02 Å", "energy_meV_per_magnetic_atom": -133}, {"order": "parallel spins", "energy_meV_per_magnetic_atom": 0}, {"order": "no moments", "energy_meV_per_magnetic_atom": 1595}]}, "structure": {"cell": {"a": 8.527}, "sites": [["Rb", "4a", 0, 0, 0], ["K", "8c", 0.25, 0.25, 0.25], ["Mn", "4b", 0.5, 0.5, 0.5], ["H", "24e", 0.3058, 0, 0]], "relaxed_in": "r²SCAN", "starting_structure": "a calculated one from the Alexandria database"}, "ground_state": {"method": "r²SCAN", "program": "dft", "energy_above_hull_meV_per_atom": 35}, "notes_on_the_results": {"notes": ["By their coarse meshes of k-points, the list's energies can be several meV off.", "The magnetic order is undecided, since the lowest states are too close to rank with confidence. One of them has a net moment of 2.0 μB per formula unit, and the values are for another. Spins are opposed in 2/3 of the Mn–Mn pairs at 6.03 Å and in none at 8.53 Å. The spins form alternating (100) layers, 4.3 Å apart. With its spins parallel, the net moment is 2.00 μB per formula unit, which counts the spin outside the spheres too.", "This is the lowest state found from seven collinear starts. The list's distances and energies, per Mn, are from rougher runs with fewer k-points, on the structure to which parallel spins first relaxed. With the two compared states relaxed and with the full k-points, this state lies 0.1 meV per Mn below parallel spins. The gap depends on the order: in r²SCAN and on the same k-points, another state, with a net moment of 2.0 μB per formula unit, has a gap that is 0.29 eV narrower. In the list, the states at −133, 0 and +1595 are metals.", "Parallel spins gain 206 meV per Mn by a distortion that changes the crystal's symmetry, to which an opposed order led, and the comparison allows for that.", "In its magnetic order, a distortion strains the crystal by up to 0.4% and shifts atoms by up to 0.01 Å, which is averaged out in the structure that is given.", "The list is from before parallel spins gained 206 meV per Mn, so its differences hold much of that gain, and aren't couplings of the spins.", "Without a U, the gap in r²SCAN of a compound with moments on an open d shell can be several times too narrow."]}}